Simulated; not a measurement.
{"formula": "La2CoFeO6", "space_group": "Fm-3m", "property": "relaxed structure and formation energy", "method": {"name": "r²SCAN+U (U = 2.3 eV on Co and 2.5 eV on Fe)", "program": "dft", "known_error": "On oxides and halides with a U in our tests, it missed measured formation enthalpies by 0.03 eV per atom and volumes by 1% on average. Its competing phases and elements may have used any of our builds. Put on one zero, their energies agreed within 0.13 meV per atom in nine of ten, but about one magnetic run in fifty ended in another state."}, "notes": ["A learned potential took the relaxation's first steps, and DFT finished it. No distortion of lower symmetry was looked for, except any that an order of spins or orbitals brings, so the crystal may be unstable against one.", "The hull is built from a list of measured and predicted phases of these elements, in the same method. Most of those were relaxed by a learned potential and then loosely by DFT, which in a few left the potential's cell as it was.", "The energies of the metals with a U, and of O₂, F₂ and Cl₂, each have a shift that is fitted to measured formation enthalpies.", "The formation energy is relative to double hcp La, Co's fitted energy, Fe's fitted energy and O₂'s fitted energy.", "Its gap is called direct or indirect in the zone of the magnetic cell, which is twice as large as the crystal's primitive cell and folds its bands.", "In our tests on oxides, the gap in r²SCAN with a U missed measured ones by 0.5 eV on average, and was about as often too wide as too narrow.", "r²SCAN+U can choose the wrong magnetic order, or give one to a crystal that really has none."], "values": {"formation_energy_eV_per_atom": -2.676, "energy_above_hull_meV_per_atom": 31, "band_gap_eV": 2.63, "gap_is_direct": false, "least_direct_gap_eV": 2.67, "density_g_per_cm3": 7.12, "volume_Å3_per_atom": 11.39, "magnetic_order": "antiferromagnetic", "kind_of_order_is_decided_in_this_method": true, "net_moment_μB_per_formula_unit": 0.0, "dimensions_of_bonding": 3, "is_polar": false, "nearest_neighbours_Å": {"Co–O": 1.89, "Fe–O": 1.96, "La–O": 2.72}, "neighbours": {"La": "12 O at 2.72 Å [LaO₁₂ cuboctahedron]", "Co": "6 O at 1.89 Å [CoO₆ octahedron]", "Fe": "6 O at 1.96 Å [FeO₆ octahedron]", "O": "1 Co at 1.89 Å, 1 Fe at 1.96 Å (Co–O–Fe 180°) and 4 La at 2.72 Å"}, "shortest_distances_of_other_pairs_Å": {"La–Co": 3.33, "La–Fe": 3.33, "La–La": 3.85, "Co–Fe": 3.85}, "lowest_mixture_of_other_formulas": [{"formula": "La4Co3FeO12", "space_group": "P-1", "share_of_atoms": 0.667, "formation_energy_eV_per_atom": -2.625, "structure_is_from": "the Materials Project"}, {"formula": "LaFeO3", "space_group": "Pnma", "share_of_atoms": 0.333, "formation_energy_eV_per_atom": -2.848, "structure_is_from": "the Materials Project"}], "energy_above_that_mixture_meV_per_atom": 23}, "structure": {"cell": {"a": 7.695}, "sites": [["La", "8c", 0.25, 0.25, 0.25], ["Co", "4a", 0, 0, 0], ["Fe", "4b", 0.5, 0.5, 0.5], ["O", "24e", 0.2455, 0, 0]], "relaxed_in": "r²SCAN+U (U = 2.3 eV on Co and 2.5 eV on Fe)", "before_relaxation": {"source": "a calculated one from the Open Quantum Materials Database", "space_group": "Fm-3m", "cell": {"a": 7.668}, "sites": [["La", "8c", 0.25, 0.25, 0.25], ["Co", "4a", 0, 0, 0], ["Fe", "4b", 0.5, 0.5, 0.5], ["O", "24e", 0.2465, 0, 0]]}}, "notes_on_the_results": {"notes": ["Through its 12 O, La shares faces with 6 La, 4 Co and 4 Fe, and corners with 12 La. Through its 6 O, Co shares faces with 8 La, and corners with 6 Fe. Through its 6 O, Fe shares faces with 8 La, and corners with 6 Co.", "The crystal lies 31 meV per atom above another structure of this formula, one from the Materials Project in space group P2_1/c. That structure has a formation energy of −2.707 eV per atom and 11.6 Å³ per atom, and is listed with 20 atoms in its primitive cell. On its own mesh of k-points, that structure's gap is 2.0 eV in r²SCAN+U (a full calculation may find another magnetic order, and a gap that differs by about 1 eV).", "Occupations of the d shells' natural orbitals, out of 1 for each spin, with U = 2.3 eV on Co and 2.5 eV on Fe: Co, 0.99 × 3, 0.33 × 2 in both spins; Fe, majority 1.00 × 3, 0.98 × 2 and minority 0.25 × 2, 0.12 × 3."]}, "run_times": {"relaxation_and_ground_state": ["The learned potential PET-OMat, first guess at the structure, which DFT may not use (10 atoms): 9 s on 4 vCPUs (AMD EPYC).", "r²SCAN+U single point, 10 runs (spin-polarised): from 8 s (10 atoms, 5×5×5 k-mesh) to 21 s (20 atoms, 108 k-points, light settings) on 4 vCPUs (AMD EPYC), summing to 2.2 min.", "r²SCAN+U single point (20 atoms, 256 k-points, spin-polarised): 20 s on 16 vCPUs (AMD EPYC).", "r²SCAN+U relaxation (10 atoms, 5×5×5 k-mesh, spin-polarised, 5 steps): 12 s on 4 vCPUs (AMD EPYC).", "r²SCAN+U relaxation (20 atoms, 49 k-points, spin-polarised, 4 steps): 11 s on 16 vCPUs (AMD EPYC).", "r²SCAN+U single point, 4 runs (10 atoms, light settings): from 5 s (4×4×4 k-mesh) to 15 s (6×6×6 k-mesh, spin-polarised) on 4 vCPUs (AMD EPYC), summing to 38 s.", "r²SCAN+U single point with band energies, 2 runs (20 atoms, 256 k-points, spin-polarised): 20 s (bands at 35 k-points) and 23 s (bands at 25 k-points) on 16 vCPUs (AMD EPYC).", "Together these used 33 vCPU-minutes."]}}